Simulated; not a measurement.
{"formula": "YPd5Ag2", "space_group": "I4/mmm", "property": "optical response and colour of a metal", "method": {"name": "r²SCAN", "program": "dft", "known_error": "In our tests on 21 metals, its reflectance near 633 nm missed the measured one by 4 percentage points in the median, but by 19 to 28 in copper, TiN and AuAl₂, and in an earlier test by 38 in VN."}, "notes": ["The spectrum is that of independent particles, without local fields or spin–orbit coupling. The free electrons' damping isn't calculated, but taken as 0.1 eV. The transitions between bands are smeared by 0.1 eV, and their lifetimes, which would smooth peaks and dips, are left out.", "A reflectance is a flat surface's at normal incidence, and the colour is that of its mirror reflection in daylight. They and ε are means over polarisations. The film is free-standing and has that mean ε, and the sunlight is AM1.5G. The sphere is far smaller than the wavelength, and a value for a range is a mean over photon energy.", "r²SCAN puts the filled d bands of Ag too high, so any transitions from them begin too low, in a true metal by some tenths of an eV.", "The lowest plasmon is taken as the first energy at which ε₁ rises through zero with an ε₂ under 2, or under 5 if that zero is sharp. The strongest peak of energy loss can lie far higher. Over 8 eV ε₁ often grazes zero, so the plasmon can be many eV wide, and another zero could have counted. Its energy hasn't been tested against measurement."], "values": {"unscreened_plasma_energy_of_free_electrons_eV": 4.02, "polarisation_of_plasmon_and_onset": "none, as they are those of the mean ε", "lowest_plasmon_eV": 8.06, "interband_onset_eV": null, "reflectance_percent": {"450 nm": 51, "550 nm": 57, "633 nm": 57, "650 nm": 57}, "permittivity_at_633_nm": {"ε1": -2.2, "ε2": 21}, "interband_ε2": {"0.5 eV": 23, "0.75 eV": 40, "1 eV": 49, "1.25 eV": 29, "1.5 eV": 25, "2 eV": 21, "3 eV": 14, "5 eV": 6.1}, "plasmonic_quality_−ε1/ε2_at_633_nm": 0.1, "colour_CIELAB": {"L*": 80, "a*": -1, "b*": 5, "C*": 5}, "sunlight_absorbed_by_an_opaque_piece_percent": 42, "daylight_through_a_10_nm_film_percent": 23, "width_of_hyperbolic_range_eV": 0.0, "absorption_of_a_small_sphere_in_water_um2_per_um3": {"400 to 700 nm": 16, "700 to 1350 nm": 4.9}, "mean_interband_ε2_from_800_to_2500_nm": 35}, "structure": {"cell": {"a": 4.114, "c": 15.732}, "sites": [["Y", "2a", 0, 0, 0], ["Pd", "2b", 0, 0, 0.5], ["Pd", "8g", 0, 0.5, 0.1272], ["Ag", "4e", 0, 0, 0.2507]], "relaxed_in": "r²SCAN", "starting_structure": "a calculated one from the Alexandria database"}, "ground_state": {"method": "r²SCAN", "program": "dft", "energy_above_hull_meV_per_atom": 8, "magnetic_order": "none"}, "notes_on_the_results": {"notes": ["The mean ε₁ first rises through zero at 0.58 eV, but with an ε₂ of 30 that is too damped to count as a plasmon. The lowest zero that is sharp, or has little loss, is the plasmon at 8.06 eV.", "Up to 8 eV, the mean ε₂ of the transitions between bands has a local peak of 55 at 0.9 eV. It is already over 1 at 0.3 eV, the lowest energy that is looked at, so no onset is given. A clear window, in which it stays under 1 just above the plasmon, is looked for only where the plasmon lies under 5 eV.", "The absorption of a small sphere of it in water has no strong, clear peak between 0.5 and 5 eV, but rises to 81 μm² per μm³ by 5 eV. The sphere's plasmon needs ε₁ near −3.5 and a small ε₂.", "From 1.57 eV to 1.79 eV, ε₁ is negative for one polarisation and positive for another, and that is the widest of several such stretches. But to count as hyperbolic it has to be larger in size than ε₂ in both, and no such range is 0.05 eV wide. Within that stretch it comes nearest at 1.59 eV, where ε is −1.4 + 25i across c and 1.4 + 22i along c."]}, "run_times": {"this_property": ["r²SCAN single point with independent-particle optics (8 atoms, 512 k-points, 141 bands, k·p interpolation between the k-points): 2.3 min on 4 vCPUs (AMD EPYC)."]}}